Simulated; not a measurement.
{"formula": "SrLa2S2F4", "space_group": "I4/mmm", "property": "Seebeck coefficient against doping and temperature", "of": {"carriers": "holes"}, "method": {"name": "Boltzmann equation at a constant relaxation time, on r²SCAN's bands with spin–orbit coupling", "program": "The DFT code and BoltzTraP2 26.3.1", "known_error": "In our only tests with gaps over 1 eV in r²SCAN, on three oxides and TiCoSb, whose gaps reach 2.2 eV, it fell short of all 14 measured coefficients, typically by a third. Our checks add no k-points between the lines that a note describes, so a value can occasionally be off by several times what they show, above all where many bands cross near an edge, as in a supercell."}, "notes": ["Each mass is that of one parabolic band with as many holes and the same conductivity or Seebeck coefficient.", "While one sign of carrier conducts, the coefficient depends on how the relaxation time changes with energy, and not on its length. The second set of values has scattering in proportion to the density of states, which in doped crystals missed measurements by more, nearly always falling short, and sometimes had the wrong sign.", "Doping only moves the Fermi level in the static crystal's bands, which is crude at 10²¹ per cm³. Phonon drag and polarons are left out, and whether the crystal can be so doped or so heated isn't calculated.", "The remaining notes are on the crystal's structure and ground state.", "The gap in r²SCAN is typically 20 to 30% too narrow, by our tests."], "caution": "Some of these results are doubtful; see the notes after them.", "values": {"net_doping_per_cm3": [1e+18, 1e+19, 1e+20, 1e+21], "seebeck_coefficient_microvolt_per_K": {"300 K": [550, 353, 174, 68], "600 K": [683, 485, 295, 151], "900 K": [771, 573, 378, 208]}, "seebeck_coefficient_with_scattering_by_density_of_states_microvolt_per_K": {"300 K": [492, 295, 105, -11], "600 K": [590, 392, 198, 58], "900 K": [667, 469, 275, 119]}, "seebeck_coefficient_by_axis_microvolt_per_K": {"a": {"300 K": [549, 352, 172, 67], "600 K": [682, 484, 294, 152], "900 K": [771, 573, 379, 209]}, "c": {"300 K": [857, 654, 422, 105], "600 K": [765, 566, 361, 125], "900 K": [754, 556, 355, 138]}}, "conductivity_over_relaxation_time_1e18_per_ohm_m_s": {"300 K": [0.03, 0.29, 2.6, 14], "600 K": [0.019, 0.19, 1.8, 14], "900 K": [0.015, 0.15, 1.5, 13]}, "conductivity_over_relaxation_time_by_axis_1e18_per_ohm_m_s": {"a": {"300 K": [0.044, 0.44, 3.9, 21], "600 K": [0.028, 0.28, 2.7, 20], "900 K": [0.023, 0.23, 2.2, 20]}, "c": {"300 K": [0.00022, 0.0023, 0.036, 1.2], "600 K": [0.00066, 0.0067, 0.071, 0.8], "900 K": [0.00061, 0.0061, 0.061, 0.56]}}, "fermi_level_below_the_valence_band_top_eV": {"300 K": [-0.11, -0.05, 0.02, 0.14], "600 K": [-0.28, -0.17, -0.04, 0.11], "900 K": [-0.49, -0.31, -0.13, 0.07]}, "conductivity_mass_in_electron_masses": {"300 K": [0.95, 0.96, 1.1, 1.9], "600 K": [1.5, 1.5, 1.6, 2.1], "900 K": [1.8, 1.9, 1.9, 2.1]}, "seebeck_mass_in_electron_masses": {"300 K": [1.5, 1.6, 1.6, 2.3], "600 K": [2.2, 2.2, 2.3, 3.1], "900 K": [2.9, 2.9, 2.9, 3.4]}, "highest_power_factor_over_relaxation_time_1e10_W_per_m_K2_s": {"300 K": 8.4, "600 K": 31, "900 K": 57}, "doping_at_that_power_factor_per_cm3": {"300 K": 2e+20, "600 K": 1e+21, "900 K": 1e+21}, "seebeck_coefficient_at_that_power_factor_microvolt_per_K": {"300 K": 130, "600 K": 151, "900 K": 208}, "gap_of_these_bands_eV": 2.18}, "structure": {"cell": {"a": 4.062, "c": 19.747}, "sites": [["Sr", "2a", 0, 0, 0], ["La", "4e", 0, 0, 0.345], ["S", "4e", 0, 0, 0.1966], ["F", "8g", 0, 0.5, 0.0726]], "relaxed_in": "r²SCAN", "starting_structure": "a calculated one, made by putting other elements into a structure from the Materials Project or the Crystallography Open Database and relaxing it with the learned potential PET-OMat"}, "ground_state": {"method": "r²SCAN", "program": "dft", "energy_above_hull_meV_per_atom": 1, "magnetic_order": "none"}, "notes_on_the_results": {"notes": ["The bands have a gap of 2.18 eV, against a gap of 2.23 eV without spin–orbit coupling. r²SCAN puts empty f bands too low and filled ones too high, so these results would be unreliable if the narrow f bands of La lay near a band edge, which this calculation doesn't tell.", "Within 0.3 eV of their top, the valence bands have maxima at Γ (one valley), at Γ (one valley, 0.07 eV lower) and at Γ (one valley, 0.23 eV lower).", "The sums count the calculated bands' states within 1.2 eV of the band edges, with BoltzTraP2's limit on the Fermi function's argument (fd._FD_XMAX) set to 60. For the second set, our script finds the mean squared velocity at each energy in bins of 0.005 meV, on up to eight randomly shifted k-meshes.", "BoltzTraP2 interpolated the bands from 276 k-points that symmetry leaves distinct, and misses further points near the edges by about 1 meV. The crystal's lattice planes lie up to 9.9 Å apart, so each k-point near a band edge was put on a line of 12 across the zone, at right angles to those planes. As a check, the sums were repeated with lines of half as many, and with a Fourier series that is smoother from one line to the next, each time with other random shifts. That changes the given tables of Seebeck coefficients and conductivities by 4% or less, with a coefficient's size taken as at least 86 μV/K and at most 500.", "The values without an axis are for grains of all orientations side by side. It can conduct under 5% as well along c as it does at best, so the coefficient there is of little use.", "The highest power factor is sought among the dopings of 10¹⁷ to 10²¹ per cm³ that give the coefficient the carriers' own sign, and leave the Fermi level within 0.5 eV of the gap. At 600 and 900 K it is still rising at one of those limits."]}, "run_times": {"this_property": ["r²SCAN+SOC single point with band energies, 3 runs (9 atoms, 64 k-points): from 11 s (bands at 30 k-points) to 19 s (bands at 90 k-points) on 16 vCPUs (AMD EPYC), summing to 42 s.", "r²SCAN+SOC single point with band energies (9 atoms, 64 k-points, bands at 147 k-points): 2.2 min on 4 vCPUs (Intel Xeon).", "BoltzTraP2, band interpolation and Boltzmann transport, 3 runs (9 atoms, 6 bands): from 7 s to 10 s (both of those: 276 irreducible k-points) on 4 vCPUs (AMD EPYC), summing to 25 s.", "BoltzTraP2, band interpolation and search for valleys (9 atoms, 6 bands, 135 irreducible k-points): 4 s on 4 vCPUs (Intel Xeon).", "Together these used 22 vCPU-minutes."]}}